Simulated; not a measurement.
{"formula": "PuSbOSe2", "space_group": "P4/nmm", "property": "relaxed structure and formation energy", "method": {"name": "r²SCAN+rVV10", "program": "dft", "known_error": "On compounds of Pa to Cm in our tests, with or without rVV10, it missed over 50 measured formation enthalpies by 0.07 to 0.08 eV per atom and 147 volumes by 2.2% on average."}, "notes": ["A learned potential took the relaxation's first steps, and DFT finished it. No distortion of lower symmetry was looked for, except any that an order of spins or orbitals brings, so the crystal may be unstable against one.", "The values with spin–orbit coupling rest on a further run, with no atom moved and the spins started along c. All the others leave it out. With Pa to Cm we haven't tested the coupling's effect on the formation energy against measurement, and it can differ much between functionals and between programs.", "The hull is built from a list of measured and predicted phases of these elements, in the same method. Most of those were relaxed by a learned potential and then loosely by DFT, which in a few left the potential's cell as it was.", "In our tests the cohesive energies of Th to Cm missed by up to 1 eV per atom.", "The density takes Pu's mass number as 244.", "The states at the Fermi level are averaged over about 0.1 eV.", "A label such as Se1 counts that element's sites, in the structure's order.", "Our list of phases has no other structure of this formula, so none was compared.", "A partly filled 5f shell has several states in r²SCAN, and a calculation can end in one that is up to 0.1 eV per atom above the lowest, with another gap and another ranking of the magnetic orders.", "The moments on plutonium are the spins alone, without the orbital moment, which opposes the spin and is usually as large or larger. The real moments on plutonium, and their order, may be quite different, or they may vanish. With five 5f electrons plutonium's real moment is about 1 μB at most, and with six it is zero, so a larger spin here doesn't mean a larger real moment.", "Plutonium has no stable isotope, so this crystal is radioactive.", "r²SCAN puts the filled 5f levels of plutonium too high and the empty ones too low, which can close a gap, and then makes its magnetic order unreliable.", "r²SCAN+rVV10 can give a metal moments that are too large, or that the real one lacks, and can choose the wrong order."], "caution": "Some of these results are doubtful; see the notes after them.", "structure": {"origin_choice": 2, "cell": {"a": 4.009, "c": 13.883}, "sites": [["Pu", "2c", 0.25, 0.25, 0.0876], ["Sb", "2c", 0.25, 0.25, 0.6253], ["O", "2a", 0.75, 0.25, 0], ["Se", "2c", 0.25, 0.25, 0.3854], ["Se", "2c", 0.25, 0.25, 0.8129]], "relaxed_in": "r²SCAN+rVV10", "before_relaxation": {"source": "a calculated one from the Alexandria database", "space_group": "P4/nmm", "origin_choice": 2, "cell": {"a": 4.023, "c": 14.22}, "sites": [["Pu", "2c", 0.25, 0.25, 0.0827], ["Sb", "2c", 0.25, 0.25, 0.6289], ["O", "2a", 0.75, 0.25, 0], ["Se", "2c", 0.25, 0.25, 0.3905], ["Se", "2c", 0.25, 0.25, 0.8144]]}}, "values": {"formation_energy_eV_per_atom": -1.684, "energy_above_hull_meV_per_atom": 6, "cohesive_energy_eV_per_atom": 4.63, "band_gap_eV": 0.0, "states_at_fermi_level_per_eV_per_atom": 0.6, "unenhanced_sommerfeld_coefficient_mJ_per_K2_per_mol_of_atoms": 1.41, "density_g_per_cm3": 8.03, "volume_Å3_per_atom": 22.31, "magnetic_order": "ferromagnetic", "kind_of_order_is_decided_in_this_method": false, "net_moment_μB_per_formula_unit": 4.83, "formation_energy_with_spin_orbit_eV_per_atom": -1.68, "band_gap_with_spin_orbit_eV": 0.0, "states_at_fermi_level_with_spin_orbit_per_eV_per_atom": 0.66, "dimensions_of_bonding": 2, "is_polar": false, "nearest_neighbours_Å": {"Pu–O": 2.34, "Sb–Se": 2.6}, "neighbours": {"Pu": "4 O at 2.34 Å and 4 Se at 3.15 Å [1 more Se at 3.81 Å]", "Sb": "6 Se (1 at 2.60, 4 at 2.84 and 1 at 3.33 Å)", "O": "4 Pu at 2.34 Å", "Se1": "5 Sb (4 at 2.84 and 1 at 3.33 Å)", "Se2": "1 Sb at 2.60 Å and 4 Pu at 3.15 Å"}, "shortest_distances_of_other_pairs_Å": {"Pu–Pu": 3.73}, "lowest_mixture_of_other_formulas": [{"formula": "Sb2Se3", "space_group": "Pnma", "share_of_atoms": 0.417, "formation_energy_eV_per_atom": -0.289, "structure_is_from": "the Materials Project"}, {"formula": "PuO2", "space_group": "Fm-3m", "share_of_atoms": 0.3, "formation_energy_eV_per_atom": -3.627, "structure_is_from": "the Materials Project"}, {"formula": "Pu2Se3", "space_group": "Pnma", "share_of_atoms": 0.25, "formation_energy_eV_per_atom": -1.929, "structure_is_from": "the Materials Project"}, {"formula": "Sb", "share_of_atoms": 0.033}], "energy_above_that_mixture_meV_per_atom": 6}, "notes_on_the_results": {"notes": ["Through its 4 O and 4 Se, Pu shares faces with 4 Pu, edges with 4 Pu, and corners with 4 Pu and 4 Sb. Through its 6 Se, Sb shares edges with 8 Sb, and corners with 4 Pu and 4 Sb (Sb–Se–Sb 174°).", "The strongest bonds, judged by their lengths, form layers, and the shortest contact between those is Sb–Se at 3.33 Å.", "The formation energy is relative to distorted δ-Pu (not its usual form, antiferromagnetic in r²SCAN+rVV10, unlike the real metal), rhombohedral Sb, O₂ molecules and trigonal Se.", "The magnetic order is undecided, since an order that lay near or below parallel spins in rougher runs has no final run on this structure."]}, "run_times": {"relaxation_and_ground_state": ["The learned potential PET-OMat, first guess at the structure, which DFT may not use (10 atoms): 9 s on 4 vCPUs (AMD EPYC).", "r²SCAN+rVV10 single point, 9 runs (10 atoms, spin-polarised): from 46 s (36 k-points) to 3.1 min (196 k-points, light settings) on 4 vCPUs (Intel Xeon), summing to 16 min.", "r²SCAN+rVV10 single point, 8 runs (spin-polarised): from 25 s (10 atoms, 256 k-points, light settings) to 19 min (40 atoms, 64 k-points, light settings) on 16 vCPUs (Intel Xeon), summing to 38 min.", "r²SCAN+rVV10 single point, 2 runs (40 atoms, 64 k-points, spin-polarised, light settings): 5.3 to 9.0 min each on 32 vCPUs.", "r²SCAN+rVV10 relaxation, 9 runs (spin-polarised): from 2.5 min (10 atoms, 392 k-points, 5 steps) to 32 min (40 atoms, 108 k-points, 4 steps) on 16 vCPUs (Intel Xeon), summing to 2.0 h.", "r²SCAN+rVV10 single point with band energies, 3 runs (40 atoms, 108 k-points, spin-polarised): from 12 min (bands at 22 k-points) to 25 min (bands at 70 k-points) on 16 vCPUs (Intel Xeon), summing to 57 min.", "r²SCAN+rVV10 single point with density of states (40 atoms, 45 k-points, 360-point k-mesh for the density of states, spin-polarised): 9.9 min on 16 vCPUs (Intel Xeon).", "r²SCAN+rVV10+SOC single point with density of states (40 atoms, 45 k-points, 360-point k-mesh for the density of states): 3.7 h on 16 vCPUs (Intel Xeon).", "Together these used 128 vCPU-hours."]}}